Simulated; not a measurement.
{"formula": "BaV(BF4)F6", "space_group": "Pnma", "property": "relaxed structure and formation energy", "method": {"name": "r²SCAN", "program": "dft", "known_error": "On oxides and halides in our tests, it missed measured formation enthalpies by 0.07 eV per atom and volumes by 1% on average. Its competing phases and elements may have used any of our builds. Put on one zero, their energies agreed within 0.13 meV per atom in nine of ten, but about one magnetic run in fifty ended in another state."}, "notes": ["A learned potential took the relaxation's first steps, and DFT finished it. No distortion of lower symmetry was looked for, except any that an order of spins or orbitals brings, so the crystal may be unstable against one.", "The hull is built from a list of measured and predicted phases of these elements, in the same method. Most of those were relaxed by a learned potential and then loosely by DFT, which in a few left the potential's cell as it was.", "In our tests the cohesive energies of 22 transition metals missed by 0.4 eV per atom on average, and a compound carries its elements' errors in proportion.", "A label such as F1 counts that element's sites, in the structure's order.", "The formation energy is relative to bcc Ba, bcc V, α-rhombohedral B and F₂ molecules.", "Our list of phases has no other structure of this formula, so none was compared.", "The gap of a halide in r²SCAN is typically 25 to 35% too narrow, by our tests."], "structure": {"cell": {"a": 10.5, "b": 6.451, "c": 11.909}, "sites": [["Ba", "4c", 0.2372, 0.25, 0.1057], ["V", "4c", 0.4848, 0.25, 0.7953], ["B", "4c", 0.3575, 0.25, 0.4266], ["F", "4c", 0.0839, 0.25, 0.822], ["F", "4c", 0.3241, 0.25, 0.3128], ["F", "4c", 0.3871, 0.25, 0.9193], ["F", "4c", 0.4903, 0.25, 0.4361], ["F", "8d", 0.0804, 0.0528, 0.6408], ["F", "8d", 0.1145, 0.5549, 0.2348], ["F", "8d", 0.1924, 0.5737, 0.9785]], "relaxed_in": "r²SCAN", "before_relaxation": {"source": "a guess, made by putting other elements into another crystal's structure, and relaxing or resizing it with learned potentials", "space_group": "Pnma", "cell": {"a": 10.694, "b": 6.482, "c": 12.057}, "sites": [["Ba", "4c", 0.2361, 0.25, 0.1084], ["V", "4c", 0.4809, 0.25, 0.7992], ["B", "4c", 0.3608, 0.25, 0.4278], ["F", "4c", 0.0736, 0.25, 0.8202], ["F", "4c", 0.3124, 0.25, 0.3198], ["F", "4c", 0.3873, 0.25, 0.9248], ["F", "4c", 0.4915, 0.25, 0.4228], ["F", "8d", 0.0805, 0.0533, 0.6425], ["F", "8d", 0.1165, 0.5525, 0.2406], ["F", "8d", 0.1804, 0.5741, 0.9841]]}}, "values": {"formation_energy_eV_per_atom": -3.36, "energy_above_hull_meV_per_atom": 0, "cohesive_energy_eV_per_atom": 5.03, "band_gap_eV": 3.3, "gap_is_direct": true, "least_direct_gap_eV": 3.3, "density_g_per_cm3": 3.2, "volume_Å3_per_atom": 15.51, "magnetic_order": "none", "dimensions_of_bonding": 3, "is_polar": false, "nearest_neighbours_Å": {"B–F": 1.4, "V–F": 1.74, "Ba–F": 2.62}, "neighbours": {"Ba": "9 F at 2.62 to 2.81 Å", "V": "6 F (1 at 1.74, 4 at 1.79 and 1 at 1.80 Å) [VF₆ octahedron]", "B": "4 F at 1.40 Å", "F1": "1 V at 1.74 Å", "F2, F4 and F7": "1 B at 1.40 Å and 1 Ba at 2.62 to 2.64 Å", "F3, F5 and F6": "1 V at 1.79 to 1.80 Å and 1 Ba at 2.72 to 2.81 Å"}, "lowest_mixture_of_other_formulas": [{"formula": "BaV2F12", "space_group": "C2", "share_of_atoms": 0.577, "formation_energy_eV_per_atom": -3.242, "structure_is_by_analogy": true}, {"formula": "Ba(BF4)2", "space_group": "C2/m", "share_of_atoms": 0.423, "formation_energy_eV_per_atom": -3.502, "structure_is_from": "the Materials Project"}], "energy_above_that_mixture_meV_per_atom": -8}, "notes_on_the_results": {"notes": ["Through its 9 F, Ba shares corners with 5 V and 4 B. Through its 6 F, V shares corners with 5 Ba. Through its 4 F, B shares corners with 4 Ba.", "The relaxed crystal is itself among the listed phases, one built by analogy with a form of BaBAsF₁₀.", "No moments survive from a start with parallel spins.", "The band gap is direct, at Γ."]}, "run_times": {"relaxation_and_ground_state": ["The learned potential PET-OMat, first guess at the structure, which DFT may not use (52 atoms): 11 s on 4 vCPUs (Intel Xeon).", "r²SCAN single point, 2 runs (52 atoms): 16 s (12 k-points, spin-polarised) and 18 s (54 k-points) on 16 vCPUs (AMD EPYC).", "r²SCAN relaxation (52 atoms, 12 k-points, 8 steps): 27 s on 16 vCPUs (AMD EPYC).", "r²SCAN single point with band energies, 2 runs (52 atoms, 12 k-points): 12 s (bands at 8 k-points) and 37 s (bands at 47 k-points) on 16 vCPUs (AMD EPYC).", "Together these used 30 vCPU-minutes."]}}